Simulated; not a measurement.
{"material": "amorphous SiO₂/largely crystalline HfO₂ with an oxide layer of 75% P and 25% Pr", "family": "dipole layers between amorphous silica and largely crystalline hafnia", "design": {"dopant": "P", "codopant": "Pr", "share": 25}, "added_cations_1e14_per_cm2": {"P": 5.44, "Pr": 1.81}, "method": "Learned potentials made this structure. NEP89 quenched the two films, and PET-MAD relaxed them, and then, with every mass set to 25 u, melted the middle of the stack at 5000 K, held it at 3200 K for 4.5 ps, cooled it to 1400 K in 9 ps and then to 100 K, and relaxed it. r²SCAN in our DFT code at 500 eV (PAW, Γ point, dipole correction) then relaxed it for up to 12 steps, towards 0.12 eV/Å. Atoms tagged 0 stayed where the potentials put them, and those tagged 2 moved as one body. The undoped stacks' and crystalline oxides' values were calculated beforehand in our DFT code, with the same PAW files. A threshold shift is the vacuum step of a blank, which is the same stack with a layer of HfO₂, less this stack's. The learned potential is poor for open 4f shells, so it melted La in place of Pr, and only the DFT relaxation tells the two apart. There Pr is trivalent, with its 4f electrons held in the core, so their levels are left out of the gap. In trials with P alone, no chain of bonds joined the silica to the hafnia in 3 of 16 cells. The shift of such a cell is that of two separate faces with the oxide between them, and not of a bonded gate stack.", "check_against_measurements": "This method missed its check: for six elements, differences between mean shifts were 0.32 V off, where 0.25 was allowed and predicting no change gives 0.44. That supports a large change's direction, and not its size. The other quantities are unchecked. No measured shift was compared for P. No measured shift was compared for Pr.", "limits": "There is no silicon channel, gate metal or fixed charge, and the layer was put at the interface by hand. The potentials have no explicit long-range electrostatics. PET-MAD's energies favour large dipoles more than r²SCAN's do, so it probably exaggerates differences between layers. The slab's free faces can set its gap. The melt's height is fixed by an assumed volume for each oxide, which the added thickness mostly repeats.", "note": "This is one small glass. Its step scatters from glass to glass by 0.6 to 1.2 V, depending on the layer, so only the mean of many is a prediction. A state's shares are as our DFT code divides it among the atoms, and another division would give other shares.", "caution": "Some of these results are doubtful; see the notes after them.", "zero_of_the_shifts": "The blank only adds HfO₂ to HfO₂, which should shift nothing, yet its vacuum step lies 0.26 ± 0.05 V from that of the stack with no layer, for an unknown cause. So the zero of these shifts is unsure by about that much, and those from the blank were mostly more negative than the measured ones.", "threshold_shift_of_all_cells_V": {"mean": -0.481, "standard_error": 0.098, "cells": 127, "mean_from_the_stack_with_no_layer": -0.208}, "r2SCAN": {"vacuum_step_hafnia_less_silica_eV": -0.826, "slab_gap_eV": 4.15, "highest_filled_state_shares": {"O": 0.95, "Si": 0.0, "Hf": 0.02, "P": 0.01, "Pr": 0.01}, "lowest_empty_state_shares": {"O": 0.38, "Si": 0.0, "Hf": 0.61, "P": 0.0, "Pr": 0.0}, "threshold_shift_V": -0.403, "largest_force_left_eV_per_angstrom": 0.092, "dopants": {"P": {"effective_coordination_number": 3.91, "oxygen_bond_angstrom": 1.539, "share_of_its_oxygens_on_Si": 0.17, "share_of_its_oxygens_on_Hf": 0.58}, "Pr": {"effective_coordination_number": 4.68, "oxygen_bond_angstrom": 2.33, "share_of_its_oxygens_on_Si": 0.0, "share_of_its_oxygens_on_Hf": 0.4}}, "Si_O_Si_bridges": 45, "oxygens_on_one_Si": 6, "O_O_bonds": 0}, "structure_from_the_learned_potentials": {"cell_angstrom": [10.5, 10.5, 30.0], "elements": "O Si O O Si Si O O O O O Si O Si O Si O O Si O O O O Si Si O Si O Si O Si O O O Si Si O O Si O O O Si O Si O Si Si Si O O O Si Si O O O Si O O O O O O O Si O O O O O O O O O Hf Hf O O O O O O O O Hf O O O O O O O Hf O O O O O O Hf Hf O O O O Hf O Hf Hf O O O Hf Hf O O O O Hf O O O Hf O Hf O O O Hf Hf Hf O Hf O Hf O Hf Hf Hf Hf O O Hf P Pr O P O O P O O O O O O O O O O P O P O O P O Pr O", "tags": "10000011001001100010110110111100101010111001000100110000111000100000101021221112222212211222121221111221111112211112122111212222222222111122111111111111111111111111111111", "positions_angstrom": [[8.349, 9.479, 9.54], [5.124, 1.172, 6.136], [5.323, 3.706, 8.474], [8.865, 1.651, 5.838], [7.66, 2.62, 6.357], [10.136, 1.412, 6.808], [8.134, 1.113, 12.331], [3.976, 0.443, 10.383], [8.237, 4.099, 6.105], [4.528, 6.225, 8.48], [0.007, 8.464, 12.1], [8.641, 9.618, 7.965], [7.549, 8.554, 5.114], [2.987, 2.852, 13.912], [3.067, 3.18, 12.327], [0.167, 6.698, 8.5], [8.772, 8.165, 7.263], [3.753, 8.69, 8.94], [2.962, 10.057, 9.397], [9.89, 0.076, 7.687], [9.81, 4.226, 10.031], [1.904, 3.822, 14.882], [0.75, 8.021, 7.703], [9.583, 7.34, 11.44], [1.092, 9.682, 11.92], [2.434, 0.303, 7.999], [7.214, 8.733, 10.438], [8.045, 7.834, 11.475], [2.339, 3.756, 10.962], [3.382, 4.384, 9.929], [5.025, 7.752, 8.524], [9.002, 6.321, 5.295], [6.184, 1.778, 10.174], [10.246, 2.674, 7.837], [9.586, 1.605, 11.806], [6.013, 2.256, 8.67], [0.254, 0.58, 12.175], [3.163, 4.462, 7.076], [10.398, 2.82, 9.44], [1.307, 4.834, 11.599], [6.241, 9.782, 11.163], [3.552, 1.296, 5.755], [1.809, 5.321, 6.774], [2.151, 9.492, 13.083], [9.44, 5.14, 6.323], [1.423, 5.681, 8.327], [2.34, 0.419, 6.389], [10.211, 4.54, 11.584], [8.935, 7.883, 5.655], [7.305, 10.165, 7.241], [1.712, 9.714, 10.388], [9.875, 3.142, 12.416], [4.047, 4.688, 8.468], [1.264, 8.144, 6.154], [5.156, 1.198, 7.773], [0.493, 4.634, 6.054], [6.259, 7.797, 9.551], [5.433, 0.667, 11.078], [9.519, 1.686, 10.19], [9.471, 5.82, 7.801], [0.996, 1.225, 5.984], [10.416, 8.448, 5.25], [9.527, 5.871, 12.174], [2.024, 6.709, 5.908], [6.22, 2.295, 5.645], [6.49, 9.203, 6.193], [7.465, 2.416, 7.961], [5.609, 8.139, 7.048], [10.201, 7.106, 9.96], [2.268, 9.375, 5.867], [1.426, 2.707, 10.073], [5.518, 10.246, 5.458], [4.433, 5.022, 24.836], [5.578, 4.981, 21.338], [6.917, 10.27, 23.069], [8.392, 3.271, 24.456], [9.556, 6.459, 20.538], [0.106, 10.482, 15.095], [3.006, 8.217, 21.076], [1.667, 3.268, 23.07], [4.435, 8.52, 24.833], [6.914, 3.272, 23.073], [9.639, 3.279, 22.868], [4.435, 1.52, 24.833], [1.104, 6.956, 19.731], [5.802, 5.022, 23.363], [4.392, 10.273, 22.876], [5.662, 3.678, 19.066], [8.495, 4.776, 20.336], [1.667, 6.767, 23.072], [1.993, 1.516, 24.883], [9.687, 1.523, 24.822], [0.131, 1.471, 21.259], [0.554, 5.018, 23.355], [2.685, 0.337, 17.087], [7.247, 8.522, 24.884], [1.992, 5.015, 24.885], [0.368, 5.096, 21.299], [3.172, 1.522, 19.91], [7.145, 7.712, 15.255], [1.961, 10.15, 14.991], [0.557, 8.517, 23.353], [4.388, 6.773, 22.878], [6.305, 6.772, 19.603], [8.683, 8.283, 20.484], [1.141, 3.479, 19.307], [3.446, 8.805, 17.561], [9.088, 6.256, 18.43], [6.84, 8.807, 19.572], [0.557, 1.517, 23.352], [7.248, 1.52, 24.883], [4.931, 9.691, 19.009], [8.945, 2.367, 19.223], [9.498, 10.288, 20.726], [7.153, 4.914, 18.616], [1.993, 8.519, 24.884], [5.42, 1.463, 21.219], [6.916, 6.77, 23.074], [1.67, 10.268, 23.067], [4.595, 3.318, 20.636], [7.711, 0.049, 20.121], [3.505, 7.009, 18.747], [9.686, 5.023, 24.829], [2.326, 5.317, 18.524], [9.687, 8.519, 24.824], [8.393, 6.769, 24.457], [4.387, 3.276, 22.878], [9.64, 6.772, 22.868], [7.245, 5.02, 24.886], [3.138, 3.267, 24.462], [8.393, 10.269, 24.454], [5.804, 1.52, 23.362], [9.643, 10.271, 22.868], [3.139, 10.267, 24.459], [5.56, 8.628, 21.236], [10.106, 3.341, 20.626], [10.416, 0.443, 18.825], [4.589, 6.651, 20.639], [3.139, 6.767, 24.462], [5.805, 8.521, 23.361], [4.255, 10.426, 20.727], [0.767, 5.768, 17.402], [3.318, 4.914, 20.256], [1.856, 1.622, 18.347], [9.93, 6.49, 17.102], [9.002, 3.526, 15.49], [8.398, 0.852, 17.228], [3.059, 4.04, 15.976], [2.414, 8.497, 15.982], [0.017, 2.214, 17.192], [9.458, 1.488, 18.073], [0.586, 8.82, 21.151], [4.164, 3.492, 14.994], [10.084, 7.968, 16.888], [3.296, 5.398, 16.564], [2.751, 3.214, 17.263], [7.906, 3.79, 17.234], [7.214, 2.721, 14.017], [5.622, 1.308, 12.591], [2.791, 1.355, 14.264], [2.024, 9.313, 19.144], [6.444, 7.527, 16.572], [5.035, 8.126, 16.561], [6.989, 1.358, 13.425], [7.04, 0.204, 14.37], [9.34, 5.769, 15.9], [1.728, 8.285, 20.231], [6.439, 6.086, 17.067], [8.682, 9.493, 15.676], [7.235, 8.466, 17.602]]}, "structure_after_r2SCAN": {"cell_angstrom": [10.5, 10.5, 30.0], "elements": "O Si O O Si Si O O O O O Si O Si O Si O O Si O O O O Si Si O Si O Si O Si O O O Si Si O O Si O O O Si O Si O Si Si Si O O O Si Si O O O Si O O O O O O O Si O O O O O O O O O Hf Hf O O O O O O O O Hf O O O O O O O Hf O O O O O O Hf Hf O O O O Hf O Hf Hf O O O Hf Hf O O O O Hf O O O Hf O Hf O O O Hf Hf Hf O Hf O Hf O Hf Hf Hf Hf O O Hf P Pr O P O O P O O O O O O O O O O P O P O O P O Pr O", "tags": "10000011001001100010110110111100101010111001000100110000111000100000101021221112222212211222121221111221111112211112122111212222222222111122111111111111111111111111111111", "positions_angstrom": [[8.353, 9.461, 9.542], [5.124, 1.172, 6.136], [5.323, 3.706, 8.474], [8.865, 1.651, 5.838], [7.66, 2.62, 6.357], [10.136, 1.412, 6.808], [8.132, 0.999, 12.294], [3.932, 0.42, 10.387], [8.237, 4.099, 6.105], [4.528, 6.225, 8.48], [-0.093, 8.485, 12.054], [8.641, 9.618, 7.965], [7.549, 8.554, 5.114], [3.008, 2.633, 13.738], [3.119, 2.995, 12.17], [0.167, 6.698, 8.5], [8.772, 8.165, 7.263], [3.753, 8.69, 8.94], [2.939, 10.038, 9.384], [9.89, 0.076, 7.687], [9.822, 4.208, 10.033], [1.848, 3.576, 14.641], [0.75, 8.021, 7.703], [9.547, 7.3, 11.423], [1.052, 9.639, 11.822], [2.434, 0.303, 7.999], [7.206, 8.711, 10.425], [8.0, 7.763, 11.45], [2.337, 3.672, 10.906], [3.348, 4.372, 9.896], [5.025, 7.752, 8.524], [9.002, 6.321, 5.295], [6.156, 1.755, 10.165], [10.246, 2.674, 7.837], [9.558, 1.552, 11.768], [6.013, 2.256, 8.67], [0.284, 0.579, 12.08], [3.163, 4.462, 7.076], [10.379, 2.796, 9.433], [1.321, 4.712, 11.629], [6.217, 9.76, 11.121], [3.552, 1.296, 5.755], [1.809, 5.321, 6.774], [2.164, 9.359, 12.903], [9.44, 5.14, 6.323], [1.423, 5.681, 8.327], [2.34, 0.419, 6.389], [10.218, 4.493, 11.588], [8.935, 7.883, 5.655], [7.305, 10.165, 7.241], [1.64, 9.666, 10.285], [9.82, 3.092, 12.408], [4.047, 4.688, 8.468], [1.264, 8.144, 6.154], [5.156, 1.198, 7.773], [0.493, 4.634, 6.054], [6.27, 7.78, 9.523], [5.397, 0.638, 11.06], [9.463, 1.68, 10.159], [9.471, 5.82, 7.801], [0.996, 1.225, 5.984], [10.416, 8.448, 5.25], [9.555, 5.838, 12.167], [2.024, 6.709, 5.908], [6.22, 2.295, 5.645], [6.49, 9.203, 6.193], [7.465, 2.416, 7.961], [5.609, 8.139, 7.048], [10.188, 7.077, 9.957], [2.268, 9.375, 5.867], [1.413, 2.65, 10.011], [5.518, 10.246, 5.458], [4.28, 4.786, 24.488], [5.447, 4.748, 20.985], [6.765, 10.035, 22.721], [8.24, 3.036, 24.108], [9.4, 6.233, 20.213], [0.022, 10.312, 14.831], [2.854, 7.956, 20.77], [1.515, 3.032, 22.722], [4.282, 8.284, 24.485], [6.762, 3.037, 22.725], [9.487, 3.044, 22.52], [4.283, 1.285, 24.485], [0.968, 6.727, 19.373], [5.65, 4.786, 23.015], [4.24, 10.038, 22.528], [5.509, 3.462, 18.687], [8.338, 4.562, 19.988], [1.515, 6.532, 22.724], [1.84, 1.28, 24.535], [9.535, 1.288, 24.474], [-0.009, 1.243, 20.917], [0.401, 4.783, 23.007], [2.584, 0.15, 16.817], [7.094, 8.287, 24.536], [1.84, 4.78, 24.537], [0.212, 4.873, 20.948], [3.035, 1.31, 19.606], [7.028, 7.549, 14.902], [1.88, 9.986, 14.812], [0.404, 8.282, 23.005], [4.236, 6.538, 22.53], [6.155, 6.568, 19.261], [8.529, 8.061, 20.161], [0.987, 3.247, 19.007], [3.356, 8.579, 17.276], [8.925, 6.088, 18.111], [6.705, 8.589, 19.237], [0.405, 1.282, 23.004], [7.095, 1.285, 24.535], [4.817, 9.493, 18.68], [8.819, 2.114, 18.902], [9.37, 10.053, 20.379], [7.004, 4.711, 18.252], [1.84, 8.284, 24.536], [5.289, 1.228, 20.873], [6.764, 6.535, 22.726], [1.517, 10.033, 22.719], [4.482, 3.091, 20.271], [7.594, -0.17, 19.772], [3.368, 6.796, 18.442], [9.533, 4.788, 24.481], [2.148, 5.108, 18.24], [9.535, 8.284, 24.476], [8.241, 6.534, 24.109], [4.235, 3.041, 22.53], [9.488, 6.537, 22.52], [7.093, 4.785, 24.538], [2.986, 3.032, 24.114], [8.241, 10.034, 24.106], [5.652, 1.285, 23.014], [9.491, 10.036, 22.52], [2.987, 10.032, 24.111], [5.415, 8.411, 20.888], [9.939, 3.113, 20.3], [10.318, 0.22, 18.482], [4.452, 6.419, 20.304], [2.987, 6.532, 24.114], [5.653, 8.286, 23.013], [4.114, 10.205, 20.396], [0.559, 5.447, 17.082], [3.183, 4.676, 19.921], [1.724, 1.415, 18.072], [9.798, 6.316, 16.81], [9.11, 3.435, 15.244], [8.296, 0.582, 16.923], [2.972, 3.866, 15.748], [2.271, 8.284, 15.741], [-0.118, 2.014, 16.868], [9.338, 1.258, 17.746], [0.442, 8.569, 20.807], [4.125, 3.338, 14.821], [10.052, 7.791, 16.681], [3.132, 5.248, 16.292], [2.649, 3.052, 17.032], [7.882, 3.608, 16.972], [7.263, 2.595, 13.988], [5.609, 1.28, 12.566], [2.841, 1.139, 14.086], [1.913, 9.1, 18.849], [6.323, 7.337, 16.21], [4.913, 7.931, 16.213], [6.982, 1.251, 13.388], [6.978, 0.064, 14.279], [9.181, 5.713, 15.556], [1.599, 8.046, 19.902], [6.302, 5.895, 16.698], [8.612, 9.259, 15.448], [7.118, 8.255, 17.26]]}, "notes_on_the_results": {"known_limit": "Where our DFT code holds a lanthanide's 4f shell in the core, it uses pslibrary's PAW files with an added f projector. That projector was set by agreement with VASP, so a repeat in VASP isn't wholly independent. "}, "run_times": ["melt and quench of 2 cells with the learned potential PET-MAD, 64 runs (170 atoms): 2,153 to 7,219 s each on 4 vCPUs (AMD EPYC, Intel Xeon).", "r²SCAN relaxation in our DFT code, 128 runs (170 atoms): 154 to 1,458 s each on 16 vCPUs (AMD EPYC, Intel Xeon).", "HSE06 single point in our DFT code, 4 runs (170 atoms): 589 to 889 s each on 16 vCPUs (AMD EPYC, Intel Xeon)."]}